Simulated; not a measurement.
{"formula": "Cs6Br3Cl2", "space_group": "C2/m", "property": "band gap", "method": {"name": "HSE06, without phonons or spin–orbit coupling", "program": "dft", "known_error": "We have no test on such magnets, and in our tests on 44 magnetic insulators of 3d metals HSE06 missed the measured gap by 0.7 eV on average."}, "notes": ["Whether the gap is direct is judged in the zone of the magnetic cell, which is twice as large as the crystal's primitive cell and folds its bands.", "The remaining notes are on the crystal's structure and ground state.", "r²SCAN+rVV10 can choose the wrong magnetic order, or give one to a crystal that really has none."], "structure": {"cell": {"a": 8.705, "b": 15.084, "c": 8.733, "beta": 109.4}, "sites": [["Cs", "4i", 0.2415, 0, 0.7398], ["Cs", "8j", 0.2505, 0.1693, 0.2596], ["Br", "2a", 0, 0, 0], ["Br", "4g", 0, 0.3347, 0], ["Cl", "4h", 0, 0.167, 0.5]], "relaxed_in": "r²SCAN+rVV10", "starting_structure": "a calculated one from the Alexandria database"}, "values": {"band_gap_eV": 0.66, "gap_type": "indirect", "least_direct_gap_eV": 0.86}, "ground_state": {"method": "r²SCAN+rVV10", "program": "dft", "energy_above_hull_meV_per_atom": 55, "band_gap_eV": 0.67, "magnetic_order": "antiferromagnetic"}, "notes_on_the_results": {"notes": ["The remaining notes are on the crystal's structure and ground state.", "Each spin is spread over several atoms or lies between them. The spin density's absolute value adds up to 0.94 μB per formula unit, and the moments within atomic spheres, without their signs, to 0.11. The state that counts as parallel spins has a net moment of 1.00 μB per formula unit."]}, "run_times": {"this_property": ["HSE06 single point with band energies (22 atoms, 9 k-points, bands at 5 k-points, spin-polarised): 43 s on 32 vCPUs (Intel Xeon)."]}}